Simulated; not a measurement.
{"material": "amorphous Ta₆₉Ti₂₁Zr₁₀", "nominal_atomic_percent": {"Ta": 69.0, "Ti": 21.0, "Zr": 10.0}, "how_its_cells_were_made": "The learned potential PET-MAD-S 1.6 cooled 6 melts of about 100 atoms (starting temperature 2500 to 2800 K) at 19 to 200 K/ps, with its pressure corrected to DFT's, to 45% of their starting temperature, and then to 300 K in a few ps. VASP, in r²SCAN at one k-point, without spin, then relaxed each glass's atoms and volume at 0 K. So fast a quench leaves more disorder than a real glass has, and the composition may really crystallise or unmix.", "cells": 4, "density": {"method": "The volume that VASP's r²SCAN gave after the learned potential's quench.", "known_error": "Against 31 measured amorphous metals it was 3% high on average, and its root-mean-square error in a change was 9%.", "g_per_cm3": 12.8}, "resistivity": {"method": "Calculated by the Kubo–Greenwood formula, in r²SCAN without spin, by our plane-wave PAW DFT code, at 500 eV on a shifted 3×3×3 mesh. The formula's delta function is broadened to a half-width of 0.1 eV at 1/e of its height. The cells' conductivities are averaged over the axes and then over the cells. The structure is VASP's relaxed one, with no thermal motion, so the temperature enters only by the Fermi function. Spin–orbit coupling, localisation beyond the cell, and a real sample's impurities, voids and surfaces are left out.", "known_error": "It narrowly missed our bar on 93 measured amorphous metals with under 40% of Mn, Fe and Co. It was about 10% low on average, and the root-mean-square error of the logarithm was 26% (32% among films), against 53% for one constant. By a split made afterwards, the 71 that are based on transition metals give 21% against 28%, with 83% of clearly different pairs in the right order, where our bar is 85%. All ten that measure over 300 µΩ cm came out at 0.4 to 0.7 of that. Only one of the 93 held nitrogen, and none was a boride or phosphide of an early transition metal.", "numerical_tests": "In tests on other cells, a 4×4×4 mesh moved seven resistivities by −2 to +7%. In PBEsol, 200 atoms moved three glasses' by about 1%, and raised a better conductor's by 19%. Our own sum on VASP's matrix elements agreed within 3% in three cells, in r²SCAN and PBEsol.", "cautions": ["Some of these results are doubtful; see the notes after them."], "at_300_k_microohm_cm": 146.0, "its_standard_error_over_the_cells": 4.0, "by_cell_microohm_cm": {"1": 152.0, "2": 155.0, "3": 142.0, "4": 137.0}, "at_other_broadenings_microohm_cm": {"0.05 eV": 150.0, "0.2 eV": 141.0, "0.4 eV": 135.0}, "notes_on_the_results": {"cautions": ["In cells 1 and 4, Bragg reflections are stronger than in most of our glasses, and such partial order can lower the resistivity.", "In cells 1 and 2, the program found no broadening at which the conductivity is level at 300 K.", "Among the checked alloys that were calculated at 100 to 200 µΩ cm, one constant did as well as this method (22%), so a small difference from another such alloy may not be real."]}}, "thermal_conductivity": {"method": "The electrons' part is from the same Kubo–Greenwood sums, in r²SCAN without spin, by our plane-wave PAW DFT code. The vibrations' part is by the harmonic theory of Allen and Feldman, in r²SCAN without spin, by our plane-wave PAW DFT code. That relaxed the atoms of cells 1 and 2 again, and found the force constants by perturbation theory, at 500 eV and Γ with the levels smeared by 0.2 eV. They were interpolated to 4×4×4 wavevectors, and the theory's delta function was given a standard deviation of 0.43 meV. The structure is frozen at every temperature. Anharmonicity and the long free paths of sound waves are left out.", "known_error": "It failed our check on 17 totals from laboratories, with a root-mean-square error of the logarithm of 44%, against 42% for a guess from one resistivity for all. Without one paper's three Fe–Sn films, whose values are indirect, those are 27 and 39%. By a split made afterwards, the seven non-magnetic ones, all bulk glasses of Zr or Pd, give 9 and 15%, but are too few to judge by. The electrons' part has the resistivity's error. In five non-magnetic glasses the vibrations' part was 0.4 to 0.8 of what the measured total leaves after the Wiedemann–Franz law. Only room temperature was compared.", "total_at_300_k_w_per_m_k": 5.56, "electrons_part_at_300_k_w_per_m_k": 5.09, "their_lorenz_number_v2_per_k2": 2.48e-08, "vibrations_part_at_300_k_w_per_m_k": 0.47, "total_by_temperature_w_per_m_k": {"100 K": 2.07, "150 K": 2.95, "200 K": 3.82, "250 K": 4.69, "300 K": 5.56, "400 K": 7.31, "500 K": 9.08, "600 K": 10.9}}, "thermopower": {"method": "The same Kubo–Greenwood sums, in r²SCAN without spin, by our plane-wave PAW DFT code.", "known_error": "It isn't converged in the mesh or the broadening, and halving or doubling that flipped its sign in about a third of 270 alloys. In three papers' nine glasses, eight of them based on Ca or Ga, its sign was right, and its root-mean-square error was 4 µV/K, against 6 for guessing zero. It didn't follow their changes with composition.", "at_300_k_microvolt_per_k": 4.8, "its_standard_error_over_the_cells": 2.0, "at_other_broadenings_microvolt_per_k": {"0.05 eV": 7.6, "0.2 eV": 3.5}}, "density_of_states": {"method": "Our sums over the same levels, in r²SCAN without spin, by our plane-wave PAW DFT code, each broadened by exp(−x²/s²) with s = 0.15 eV, and counting both spins.", "known_error": "It wasn't checked against measurements. A measured Sommerfeld coefficient is larger than the bare one, by the electrons' coupling to vibrations and spins.", "at_the_fermi_level_per_ev_and_atom": 0.99, "bare_sommerfeld_coefficient_mj_per_k2_and_mole_of_atoms": 2.3, "by_depth_below_the_fermi_level_per_ev_and_atom": {"0.5 eV": 1.27, "1 eV": 1.43, "1.5 eV": 1.39, "2 eV": 1.01, "2.5 eV": 0.66, "3 eV": 0.74, "3.5 eV": 0.81, "4 eV": 0.6, "4.5 eV": 0.3, "5 eV": 0.21, "5.5 eV": 0.14, "6 eV": 0.11, "6.5 eV": 0.1, "7 eV": 0.05, "7.5 eV": 0.04, "8 eV": 0.0}}, "thermodynamics": {"method": "Our harmonic sums over the modes of cells 1 and 2, in r²SCAN without spin, by our plane-wave PAW DFT code, at constant volume and with no part for electrons or spins.", "known_error": "They weren't checked against measurements. They leave out anharmonicity, expansion, the glass transition and the configurational entropy.", "heat_capacity_j_per_g_k": {"100 K": 0.125, "150 K": 0.148, "200 K": 0.158, "250 K": 0.163, "300 K": 0.166, "400 K": 0.169, "500 K": 0.171, "600 K": 0.171}, "vibrational_entropy_at_300_k_j_per_k_and_mole_of_atoms": 38.9, "zero_point_energy_mev_per_atom": 25.3}, "notes_on_the_results": {"remarks": ["3 of the 6 melts showed Bragg peaks at first, and ended amorphous only when cooled again, faster.", "2 of the 6 melts ended with crystallites or stacked layers, and are left out."]}, "run_times": ["r²SCAN ground state and Kubo–Greenwood sums in our DFT code, 4 runs (99 to 101 atoms): 382 to 545 s each on 16 vCPUs (AMD EPYC).", "r²SCAN relaxation, perturbation theory and Allen–Feldman sums in our DFT code, 2 runs (99 to 101 atoms): 918 to 3,814 s each on 16 vCPUs (AMD EPYC)."]}